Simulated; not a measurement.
{"formula": "YPtAl2", "space_group": "Pnma", "property": "orbital make-up of the electronic states", "method": {"name": "r²SCAN, with Löwdin's projections of the states", "program": "our DFT code", "known_error": "In our tests on 61 crystals, our DFT code and VASP agreed within 0.05 eV on a centre and 1 point on a share nine times in ten, but another choice of orbitals often changes a share by 10 to 60% of itself, and typically moves a centre by 0.1 eV, or by 0.3 for an early metal's d and 0.7 for a metal's p."}, "notes": ["Our DFT code projects the states on free atoms' orbitals, made orthogonal by Löwdin's method, and our own script averages over energy, so counts and shares are approximate.", "A shell's centre is the mean energy of the middle 80% of its filled states, over all its element's atoms, and its marks are the means around their 10% and 90% points. Its count includes its share of the bonds, so a formally empty shell has one too.", "Energies are from the Fermi level, and states are counted down to −12 eV, or −17 for Y 4d and Al 3p. A shell may have gaps between its marks, so its centre is a mean and needn't be a level. Weight in a distant band can pull a mark far out, and the centre too.", "Densities of states are of both spins, and are converged to about 5%, except beside narrow peaks and in dips. Those at the Fermi level are averaged over about 0.1 eV, so beside a steep edge they take in its tail.", "The rest of the states lies in shells that aren't named, such as most elements' outer s, or in no orbital, as between the atoms. Most metals' empty p shells aren't projected on, so their neighbours' counts and shares take in part of that weight.", "The d shell of Y is wide enough to take in part of the neighbours' states, so its weight in the filled states and at the Fermi level can be too high.", "These states are calculated without spin–orbit coupling, which would split Pt 5d."], "values": {"filled_shells": {"Y 4d": {"electrons_per_atom": 2.1, "centre_eV": -2.43, "lower_mark_eV": -6.2, "upper_mark_eV": -0.3}, "Pt 5d": {"electrons_per_atom": 9.0, "centre_eV": -4.21, "lower_mark_eV": -5.5, "upper_mark_eV": -2.5}, "Al 3p": {"electrons_per_atom": 2.3, "centre_eV": -3.17, "lower_mark_eV": -6.9, "upper_mark_eV": -0.6}}, "states_at_the_fermi_level_per_eV_per_atom": 0.26, "mean_states_per_eV_per_atom_in_ranges_from_the_fermi_level": {"−1.5 to 0 eV": 0.5, "−0.3 to 0 eV": 0.41, "0 to 0.3 eV": 0.29, "0 to 1.5 eV": 0.4}, "shares_at_the_fermi_level_percent": {"Y 4d": 43, "Al 3p": 35, "Pt 5d": 11, "the rest": 11}, "states_at_the_fermi_level_per_eV_per_atom_of_its_element": {"Y 4d": 0.46, "Pt 5d": 0.12, "Al 3p": 0.18}}, "structure": {"cell": {"a": 15.726, "b": 6.915, "c": 5.586}, "sites": [["Y", "4c", 0.1056, 0.25, 0.246], ["Y", "4c", 0.3572, 0.25, 0.9762], ["Pt", "4c", 0.1784, 0.25, 0.7257], ["Pt", "4c", 0.4284, 0.25, 0.4932], ["Al", "8d", 0.0373, 0.055, 0.7578], ["Al", "8d", 0.2118, 0.5561, 0.9651]], "relaxed_in": "r²SCAN", "starting_structure": "a calculated one from the Alexandria database"}, "ground_state": {"method": "r²SCAN", "program": "our DFT code", "energy_above_hull_meV_per_atom": 34, "magnetic_order": "none"}, "notes_on_the_results": {"notes": ["Within 1.5 eV of the Fermi level the density of states, per eV and atom and averaged over about 0.1 eV, is highest (0.66) at −0.50 eV. It stays above half of that from −2.53 to −0.08 eV, which reaches beyond those 1.5 eV. Within 1.5 eV of the Fermi level it is lowest (0.25) at +0.55 eV.", "The remaining notes are on the crystal's structure and ground state.", "The crystal lies 34 meV per atom above another structure of this formula, one built by analogy in space group Cmcm."]}, "run_times": {"this_property": ["Our DFT code, r²SCAN single point with density of states (32 atoms, 105 k-points, 600-point k-mesh for the density of states): 2.5 min on 16 vCPUs (Intel Xeon)."]}}